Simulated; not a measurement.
{"formula": "FeTaO4", "space_group": "Cmmm", "property": "relaxed structure and formation energy", "method": {"name": "r²SCAN+U (U = 2.5 eV on Fe)", "program": "dft", "known_error": "On oxides and halides with a U in our tests, it missed measured formation enthalpies by 0.03 eV per atom and volumes by 1% on average. Its competing phases and elements may have used any of our builds. Put on one zero, their energies agreed within 0.13 meV per atom in nine of ten, but about one magnetic run in fifty ended in another state."}, "notes": ["A learned potential took the relaxation's first steps, and DFT finished it. No distortion of lower symmetry was looked for, except any that an order of spins or orbitals brings, so the crystal may be unstable against one.", "The values with spin–orbit coupling rest on a further run, with no atom moved and the spins started along c. All the others leave it out.", "The hull is built from a list of measured and predicted phases of these elements, in the same method. Most of those were relaxed by a learned potential and then loosely by DFT, which in a few left the potential's cell as it was.", "The energies of the metals with a U, and of O₂, F₂ and Cl₂, each have a shift that is fitted to measured formation enthalpies.", "A label such as O1 counts that element's sites, in the structure's order.", "The formation energy is relative to Fe's fitted energy, bcc Ta and O₂'s fitted energy.", "The relaxed crystal is itself among the listed phases, one from the Materials Project.", "Its gap is called direct or indirect in the zone of the magnetic cell, which is twice as large as the crystal's primitive cell and folds its bands.", "In our tests on oxides, the gap in r²SCAN with a U missed measured ones by 0.5 eV on average, and was about as often too wide as too narrow.", "r²SCAN+U can choose the wrong magnetic order, or give one to a crystal that really has none."], "structure": {"cell": {"a": 6.538, "b": 6.711, "c": 3.057}, "sites": [["Fe", "2a", 0, 0, 0], ["Ta", "2c", 0.5, 0, 0.5], ["O", "4h", 0.1996, 0, 0.5], ["O", "4i", 0, 0.3081, 0]], "relaxed_in": "r²SCAN+U (U = 2.5 eV on Fe)", "before_relaxation": {"source": "a calculated one from the Alexandria database", "space_group": "Cmmm", "cell": {"a": 6.602, "b": 6.794, "c": 3.075}, "sites": [["Fe", "2a", 0, 0, 0], ["Ta", "2c", 0.5, 0, 0.5], ["O", "4h", 0.1993, 0, 0.5], ["O", "4i", 0, 0.3086, 0]]}}, "values": {"formation_energy_eV_per_atom": -2.558, "energy_above_hull_meV_per_atom": 33, "band_gap_eV": 2.32, "gap_is_direct": false, "least_direct_gap_eV": 2.38, "density_g_per_cm3": 7.45, "volume_Å3_per_atom": 11.18, "magnetic_order": "antiferromagnetic", "kind_of_order_is_decided_in_this_method": true, "net_moment_μB_per_formula_unit": 0.0, "formation_energy_with_spin_orbit_eV_per_atom": -2.556, "band_gap_with_spin_orbit_eV": 2.31, "dimensions_of_bonding": 3, "is_polar": false, "nearest_neighbours_Å": {"Ta–O": 1.96, "Fe–O": 2.01}, "neighbours": {"Fe": "6 O (4 at 2.01 and 2 at 2.07 Å) [FeO₆ octahedron, angles 81 to 99°]", "Ta": "6 O (2 at 1.96 and 4 at 2.00 Å) [TaO₆ octahedron, angles 80 to 100°]", "O1": "1 Ta at 1.96 Å and 2 Fe at 2.01 Å", "O2": "2 Ta at 2.00 Å and 1 Fe at 2.07 Å"}, "shortest_distances_of_other_pairs_Å": {"Fe–Fe": 3.06, "Ta–Ta": 3.06, "Fe–Ta": 3.61}, "lowest_mixture_of_other_formulas": [{"formula": "Ta2O5", "space_group": "C2/c", "share_of_atoms": 0.583, "formation_energy_eV_per_atom": -3.196, "structure_is_by_analogy": true}, {"formula": "Fe2O3", "space_group": "R-3c", "share_of_atoms": 0.417, "formation_energy_eV_per_atom": -1.703, "structure_is_from": "the Materials Project"}], "energy_above_that_mixture_meV_per_atom": 15}, "notes_on_the_results": {"notes": ["Through its 6 O, Fe shares edges with 2 Fe, and corners with 8 Ta. Through its 6 O, Ta shares edges with 2 Ta, and corners with 8 Fe.", "The crystal lies 33 meV per atom above another structure of this formula, one from the Materials Project in space group P2/c. That structure has a formation energy of −2.592 eV per atom and 10.9 Å³ per atom, and is listed with 12 atoms in its primitive cell. On its own mesh of k-points, that structure's gap is 2.8 eV in r²SCAN+U (a full calculation may find another magnetic order, and a gap that differs by about 1 eV).", "Occupations of the d shells' natural orbitals, out of 1 for each spin, with U = 2.5 eV on Fe: Fe, majority 1.00 × 3, 0.99 × 2 and minority 0.28, 0.22, 0.09 × 2, 0.06."]}, "run_times": {"relaxation_and_ground_state": ["The learned potential PET-OMat, first guess at the structure, which DFT may not use (6 atoms): 11 s on 4 vCPUs (AMD EPYC).", "r²SCAN+U single point, 12 runs: from 5 s (6 atoms, 128 k-points, light settings) to 18 s (24 atoms, 32 k-points, spin-polarised, light settings) on 4 vCPUs, summing to 2.0 min.", "r²SCAN+U single point (12 atoms, 288 k-points, spin-polarised): 10 s on 16 vCPUs (AMD EPYC).", "r²SCAN+U relaxation (6 atoms, 128 k-points, spin-polarised, 6 steps): 13 s on 4 vCPUs (Intel Xeon).", "r²SCAN+U single point with band energies, 3 runs (12 atoms, 288 k-points, spin-polarised): from 12 s (bands at 30 k-points) to 19 s (bands at 157 k-points) on 16 vCPUs (AMD EPYC), summing to 46 s.", "r²SCAN+U single point with band energies (12 atoms, 60 k-points, bands at 13 k-points, spin-polarised): 11 s on 4 vCPUs (Intel Xeon).", "r²SCAN+U+SOC single point with band energies (12 atoms, 60 k-points, bands at 13 k-points): 9 s on 16 vCPUs (AMD EPYC).", "Together these used 28 vCPU-minutes."]}}